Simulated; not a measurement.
{"material": "amorphous SiO₂/largely crystalline HfO₂ with an oxide layer of 75% Th and 25% Mo", "family": "dipole layers between amorphous silica and largely crystalline hafnia", "design": {"dopant": "Mo", "codopant": "Th", "share": 75}, "added_cations_1e14_per_cm2": {"Mo": 1.81, "Th": 5.44}, "method": "Learned potentials made this structure. NEP89 quenched the two films, and PET-MAD relaxed them, and then, with every mass set to 25 u, melted the middle of the stack at 5000 K, held it at 3200 K for 4.5 ps, cooled it to 1400 K in 9 ps and then to 100 K, and relaxed it. r²SCAN at 500 eV (PAW, Γ point, dipole correction) then relaxed it for up to 12 steps, towards 0.12 eV/Å. Atoms tagged 0 stayed where the potentials put them, and those tagged 2 moved as one body. The undoped stacks' and crystalline oxides' values were calculated beforehand in the DFT code, with the same PAW files. A threshold shift is the vacuum step of a blank, which is the same stack with a layer of HfO₂, less this stack's.", "check_against_measurements": "This method missed its check: for six elements, differences between mean shifts were 0.32 V off, where 0.25 was allowed and predicting no change gives 0.44. That supports a large change's direction, and not its size. The other quantities are unchecked. No measured shift was compared for Mo. No measured shift was compared for Th.", "limits": "There is no silicon channel, gate metal or fixed charge, and the layer was put at the interface by hand. The potentials have no explicit long-range electrostatics. PET-MAD's energies favour large dipoles more than r²SCAN's do, so it probably exaggerates differences between layers. The slab's free faces can set its gap. The melt's height is fixed by an assumed volume for each oxide, which the added thickness mostly repeats.", "note": "This is one small glass. Its step scatters from glass to glass by 0.6 to 1.2 V, depending on the layer, so only the mean of many is a prediction. A state's shares are as the DFT code divides it among the atoms, and another division would give other shares.", "zero_of_the_shifts": "The blank only adds HfO₂ to HfO₂, which should shift nothing, yet its vacuum step lies 0.26 ± 0.05 V from that of the stack with no layer, for an unknown cause. So the zero of these shifts is unsure by about that much, and those from the blank were mostly more negative than the measured ones.", "threshold_shift_of_all_cells_V": {"mean": -0.302, "standard_error": 0.068, "cells": 125, "mean_from_the_stack_with_no_layer": -0.033}, "r2SCAN": {"vacuum_step_hafnia_less_silica_eV": 0.391, "slab_gap_eV": 2.614, "highest_filled_state_shares": {"O": 0.95, "Si": 0.0, "Hf": 0.05, "Th": 0.0, "Mo": 0.0}, "lowest_empty_state_shares": {"O": 0.41, "Si": 0.01, "Hf": 0.0, "Th": 0.06, "Mo": 0.52}, "threshold_shift_V": -2.252, "largest_force_left_eV_per_angstrom": 0.205, "dopants": {"Mo": {"effective_coordination_number": 3.82, "oxygen_bond_angstrom": 1.783, "share_of_its_oxygens_on_Si": 0.12, "share_of_its_oxygens_on_Hf": 0.25}, "Th": {"effective_coordination_number": 4.67, "oxygen_bond_angstrom": 2.283, "share_of_its_oxygens_on_Si": 0.26, "share_of_its_oxygens_on_Hf": 0.59}}, "Si_O_Si_bridges": 44, "oxygens_on_one_Si": 8, "O_O_bonds": 0}, "structure_from_the_learned_potentials": {"cell_angstrom": [10.5, 10.5, 30.0], "elements": "O O O O Si O Si O O O O O Si O O Si Si Si O Si Si O O O Si O Si O O Si O O O Si O O O O O Si Si O O Si O O O O O Si Si O O O O O O Si Si O Si O O O Si Si O O Si O O Si O Hf Hf O O O O O O O O O O O O Hf O O Hf Hf O O O Hf Hf O O Hf O Hf Hf O Hf Hf Hf Hf O O Hf O Hf O O O O O O O O O O Hf O O O O Hf Hf Hf Hf O O O O Hf O Hf O O Hf O O O O Th O Mo O O Th Th O O O O Th O O O Th Th O Mo O O O O O", "tags": "01001111001000010100011011110001001000001110110010001011111100011010110121211222221112211222122211121112112111222212111121112122211212222221211111111111111111111111111111", "positions_angstrom": [[7.958, 3.794, 7.634], [6.161, 8.608, 10.006], [5.118, 6.359, 5.334], [9.864, 5.05, 6.083], [2.96, 9.548, 9.594], [1.114, 2.81, 9.954], [3.907, 4.981, 10.298], [7.424, 10.028, 12.398], [9.252, 0.925, 7.785], [0.346, 1.408, 5.652], [4.41, 3.891, 11.453], [6.62, 9.999, 7.648], [1.799, 3.466, 8.596], [5.679, 4.941, 7.422], [5.818, 0.955, 5.475], [6.357, 8.972, 13.016], [1.825, 1.175, 6.33], [6.335, 7.098, 10.552], [1.164, 7.209, 6.541], [4.845, 2.131, 6.025], [5.746, 4.946, 5.79], [6.352, 3.649, 9.729], [6.317, 1.929, 11.71], [1.703, 10.051, 6.335], [1.021, 1.238, 10.502], [1.248, 7.376, 12.463], [10.31, 6.69, 12.154], [0.072, 5.048, 12.105], [5.318, 7.782, 7.663], [0.31, 5.913, 7.115], [3.46, 8.271, 5.989], [4.967, 9.877, 12.994], [8.858, 8.914, 8.814], [5.643, 9.071, 8.597], [3.089, 8.446, 10.767], [2.117, 8.838, 8.414], [7.311, 4.863, 5.325], [4.976, 3.59, 5.273], [1.847, 2.175, 7.618], [2.095, 8.552, 6.815], [9.084, 7.373, 9.355], [9.932, 0.62, 14.451], [7.802, 0.589, 10.015], [9.296, 1.217, 6.156], [6.364, 7.511, 12.134], [3.274, 4.065, 9.111], [4.357, 10.012, 8.915], [9.771, 6.56, 8.14], [7.691, 6.616, 9.807], [6.4, 3.652, 8.106], [5.002, 7.804, 6.063], [8.697, 2.614, 5.579], [9.981, 7.333, 10.683], [8.28, 0.032, 5.606], [10.346, 0.294, 9.981], [8.896, 1.707, 12.159], [2.64, 5.766, 10.983], [9.01, 0.017, 9.096], [7.59, 0.923, 11.592], [3.651, 10.184, 15.587], [6.719, 10.214, 6.01], [3.318, 1.574, 5.752], [5.481, 2.404, 7.535], [0.914, 1.471, 12.109], [10.14, 1.564, 13.211], [8.514, 4.124, 6.137], [2.38, 0.441, 10.177], [6.064, 8.851, 5.386], [6.062, 3.491, 11.34], [5.098, 6.092, 10.166], [1.253, 4.799, 7.847], [2.699, 7.266, 11.801], [6.26, 2.404, 22.903], [6.454, 8.393, 19.764], [7.724, 2.401, 24.296], [6.58, 8.319, 14.444], [5.484, 2.814, 18.963], [1.006, 5.904, 22.906], [1.007, 9.408, 22.903], [1.009, 2.407, 22.913], [8.982, 9.417, 22.705], [3.771, 7.658, 24.662], [5.042, 0.591, 20.978], [10.207, 0.745, 21.02], [1.364, 4.079, 17.253], [6.577, 4.149, 24.725], [3.734, 9.418, 22.706], [9.987, 9.289, 20.39], [0.057, 7.657, 16.272], [3.769, 4.156, 24.672], [5.147, 7.652, 23.196], [7.729, 5.901, 24.294], [2.553, 3.451, 19.917], [1.332, 7.656, 24.715], [8.985, 2.405, 22.713], [5.141, 0.654, 23.195], [4.313, 7.429, 17.644], [1.325, 0.177, 17.146], [3.772, 2.402, 17.148], [10.391, 0.657, 23.198], [6.474, 7.869, 17.814], [8.382, 1.248, 15.928], [3.469, 9.647, 20.579], [6.582, 7.652, 24.721], [1.0, 8.835, 17.698], [0.99, 2.507, 20.536], [7.729, 9.405, 24.292], [6.154, 4.81, 19.475], [8.037, 3.972, 19.95], [7.304, 6.546, 20.106], [2.479, 5.904, 24.292], [6.256, 9.403, 22.906], [2.478, 2.405, 24.3], [9.016, 4.156, 24.669], [4.409, 9.11, 18.868], [1.325, 0.654, 24.724], [5.066, 4.09, 15.565], [9.9, 2.452, 16.472], [8.216, 9.808, 16.104], [5.216, 4.076, 21.096], [9.016, 0.653, 24.67], [1.544, 9.107, 19.752], [7.863, 9.816, 20.151], [9.224, 5.689, 20.507], [6.574, 0.654, 24.721], [10.139, 2.553, 19.116], [3.767, 0.657, 24.668], [1.328, 4.158, 24.727], [10.394, 7.657, 23.193], [4.115, 2.43, 20.499], [1.044, 5.785, 16.355], [10.393, 4.153, 23.201], [10.12, 7.461, 21.064], [8.984, 5.907, 22.709], [9.021, 7.658, 24.662], [3.736, 5.902, 22.709], [2.478, 9.408, 24.29], [3.734, 2.409, 22.714], [5.141, 4.15, 23.2], [6.979, 4.213, 17.527], [6.258, 5.9, 22.91], [9.125, 3.846, 17.778], [4.992, 8.049, 21.056], [10.476, 4.194, 21.152], [8.017, 1.744, 18.007], [4.712, 5.812, 18.606], [1.896, 3.937, 12.836], [7.907, 2.662, 14.586], [3.505, 0.114, 13.949], [2.265, 7.2, 17.505], [2.946, 1.91, 14.011], [5.385, 6.1, 14.174], [8.219, 7.74, 16.215], [9.691, 8.855, 18.503], [6.183, 1.58, 16.177], [1.897, 5.065, 14.63], [9.652, 5.078, 16.025], [8.697, 4.536, 13.915], [3.798, 6.997, 12.896], [2.165, 9.77, 13.373], [4.442, 7.089, 15.76], [8.084, 1.67, 20.126], [1.6, 2.134, 16.29], [2.529, 0.984, 20.591], [5.447, 2.979, 16.891], [6.784, 4.52, 12.335], [9.789, 5.574, 18.62], [7.321, 5.867, 15.114], [9.221, 6.829, 13.302], [0.151, 3.009, 13.847]]}, "structure_after_r2SCAN": {"cell_angstrom": [10.5, 10.5, 30.0], "elements": "O O O O Si O Si O O O O O Si O O Si Si Si O Si Si O O O Si O Si O O Si O O O Si O O O O O Si Si O O Si O O O O O Si Si O O O O O O Si Si O Si O O O Si Si O O Si O O Si O Hf Hf O O O O O O O O O O O O Hf O O Hf Hf O O O Hf Hf O O Hf O Hf Hf O Hf Hf Hf Hf O O Hf O Hf O O O O O O O O O O Hf O O O O Hf Hf Hf Hf O O O O Hf O Hf O O Hf O O O O Th O Mo O O Th Th O O O O Th O O O Th Th O Mo O O O O O", "tags": "01001111001000010100011011110001001000001110110010001011111100011010110121211222221112211222122211121112112111222212111121112122211212222221211111111111111111111111111111", "positions_angstrom": [[7.958, 3.794, 7.634], [6.187, 8.601, 9.988], [5.118, 6.359, 5.334], [9.864, 5.05, 6.083], [2.982, 9.522, 9.604], [1.114, 2.791, 9.934], [3.89, 4.984, 10.215], [7.48, 10.039, 12.342], [9.252, 0.925, 7.785], [0.346, 1.408, 5.652], [4.402, 3.918, 11.394], [6.62, 9.999, 7.648], [1.799, 3.466, 8.596], [5.679, 4.941, 7.422], [5.818, 0.955, 5.475], [6.428, 8.959, 12.949], [1.825, 1.175, 6.33], [6.328, 7.073, 10.501], [1.164, 7.209, 6.541], [4.845, 2.131, 6.025], [5.746, 4.946, 5.79], [6.368, 3.645, 9.719], [6.31, 1.937, 11.703], [1.703, 10.051, 6.335], [1.044, 1.209, 10.472], [1.291, 7.564, 12.347], [10.357, 6.809, 12.22], [0.215, 5.193, 12.248], [5.318, 7.782, 7.663], [0.31, 5.913, 7.115], [3.46, 8.271, 5.989], [5.007, 9.788, 12.861], [8.858, 8.914, 8.814], [5.643, 9.071, 8.597], [3.22, 8.42, 10.771], [2.117, 8.838, 8.414], [7.311, 4.863, 5.325], [4.976, 3.59, 5.273], [1.847, 2.175, 7.618], [2.095, 8.552, 6.815], [9.074, 7.371, 9.359], [9.88, 0.503, 14.24], [7.799, 0.609, 9.978], [9.296, 1.217, 6.156], [6.346, 7.475, 12.086], [3.306, 4.015, 9.042], [4.357, 10.012, 8.915], [9.771, 6.56, 8.14], [7.673, 6.594, 9.738], [6.4, 3.652, 8.106], [5.002, 7.804, 6.063], [8.697, 2.614, 5.579], [9.909, 7.323, 10.722], [8.28, 0.032, 5.606], [10.382, 0.264, 9.92], [8.929, 1.77, 12.048], [2.562, 5.805, 10.711], [9.016, 0.013, 9.095], [7.612, 0.955, 11.56], [4.005, 10.546, 15.513], [6.719, 10.214, 6.01], [3.318, 1.574, 5.752], [5.481, 2.404, 7.535], [0.957, 1.308, 12.065], [10.182, 1.535, 13.102], [8.514, 4.124, 6.137], [2.409, 0.423, 10.146], [6.064, 8.851, 5.386], [6.057, 3.504, 11.33], [5.093, 6.083, 10.088], [1.253, 4.799, 7.847], [2.698, 7.184, 11.692], [6.532, 2.208, 22.776], [6.731, 8.236, 19.641], [7.997, 2.206, 24.169], [6.681, 8.313, 14.368], [5.91, 2.585, 18.933], [1.279, 5.708, 22.78], [1.28, 9.213, 22.776], [1.282, 2.211, 22.786], [9.255, 9.221, 22.579], [4.043, 7.462, 24.535], [5.329, 0.396, 20.862], [10.482, 0.56, 20.934], [1.308, 3.834, 17.403], [6.85, 3.954, 24.598], [4.006, 9.222, 22.58], [10.229, 9.138, 20.32], [0.306, 7.532, 16.244], [4.042, 3.96, 24.546], [5.419, 7.456, 23.07], [8.002, 5.705, 24.168], [2.845, 3.28, 19.852], [1.605, 7.461, 24.588], [9.258, 2.209, 22.587], [5.413, 0.458, 23.068], [4.558, 7.204, 17.608], [1.705, -0.01, 17.052], [4.01, 2.529, 17.218], [10.664, 0.461, 23.071], [6.71, 7.648, 17.716], [8.561, 1.157, 15.82], [3.735, 9.464, 20.476], [6.855, 7.456, 24.594], [1.289, 8.7, 17.676], [1.294, 2.309, 20.467], [8.002, 9.21, 24.165], [6.452, 4.657, 19.383], [8.383, 3.845, 19.703], [7.598, 6.383, 19.982], [2.752, 5.708, 24.165], [6.529, 9.208, 22.78], [2.75, 2.21, 24.174], [9.289, 3.96, 24.542], [4.659, 8.904, 18.77], [1.598, 0.458, 24.598], [5.241, 4.019, 15.345], [10.232, 2.185, 16.31], [8.302, 9.748, 16.117], [5.502, 3.917, 20.979], [9.289, 0.458, 24.544], [1.803, 8.956, 19.698], [8.117, 9.682, 20.018], [9.539, 5.54, 20.367], [6.846, 0.458, 24.594], [10.451, 2.269, 19.046], [4.04, 0.461, 24.542], [1.601, 3.962, 24.6], [10.667, 7.461, 23.066], [4.427, 2.255, 20.361], [1.135, 5.666, 16.612], [10.666, 3.958, 23.074], [10.405, 7.287, 20.942], [9.256, 5.711, 22.582], [9.294, 7.462, 24.536], [4.009, 5.706, 22.582], [2.751, 9.213, 24.164], [4.007, 2.213, 22.588], [5.414, 3.955, 23.074], [7.152, 4.094, 17.373], [6.53, 5.704, 22.783], [9.594, 3.587, 17.703], [5.286, 7.828, 20.919], [10.743, 4.013, 21.014], [8.333, 1.728, 17.856], [4.985, 5.46, 18.348], [2.071, 4.046, 12.986], [8.068, 2.632, 14.538], [3.68, 0.222, 13.857], [2.485, 6.991, 17.599], [3.11, 2.021, 13.806], [5.463, 6.088, 14.164], [8.46, 7.685, 16.045], [9.968, 8.775, 18.418], [6.362, 1.554, 16.125], [2.072, 4.859, 14.927], [9.804, 4.928, 15.954], [8.82, 4.511, 13.905], [3.642, 6.518, 12.803], [2.276, 9.823, 13.609], [4.496, 7.165, 15.695], [8.271, 1.531, 19.987], [1.962, 2.01, 16.356], [2.832, 0.805, 20.429], [5.708, 3.018, 16.772], [6.794, 4.533, 12.308], [10.175, 5.497, 18.473], [7.416, 5.842, 15.052], [9.31, 6.973, 13.405], [0.226, 2.977, 13.684]]}, "run_times": ["melt and quench of 2 cells with the learned potential PET-MAD, 64 runs (170 atoms): 2,316 to 6,025 s each on 4 vCPUs (AMD EPYC, Intel Xeon).", "r²SCAN relaxation, 127 runs (170 atoms): 137 to 1,621 s each on 16 vCPUs (AMD EPYC, Intel Xeon).", "HSE06 single point, 4 runs (170 atoms): 528 to 2,302 s each on 16 vCPUs (AMD EPYC, Intel Xeon)."]}